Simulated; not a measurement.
{"material": "amorphous HfO₂", "defect": "Tl in place of Hf", "method": "These results are calculated by density functional theory, in the hybrid HSE06 unless a key names another functional. The film is modelled by 6 periodic cells, with no surface, which were chosen from 12 for a low energy and a wide gap. First the learned potential PET-MAD-S 1.6 quenched them from the melt at about 70 K/ps, with springs to keep hot anions from pairing. r²SCAN then aged each by keeping whichever of over 100 local disturbances lowered it, and r²SCAN+rVV10 relaxed it to zero stress. Plain r²SCAN then relaxed its atoms once more. Each site is a random Hf atom of a cell. The film only relaxes about the defect, and isn't melted or annealed with it, so an impurity that was there during growth may be bonded otherwise. Our plane-wave PAW DFT code relaxed each charge at fixed volume and spin, first in r²SCAN (500 eV) from distorted starts and from the neighbouring charges' structures, and then in HSE06 (450 eV) from the best of those, at Γ. Spin–orbit coupling and zero-point motion are left out. Charged cells have Kumagai and Oba's correction, and vertical levels that of Gake et al., both in our own code, with the film's dielectric constants from perturbation theory in r²SCAN, at Γ in one to three of its cells.", "known_error": "In our tests, mostly on vacancies, H and main-group guests in oxides and nitrides, a site's thermodynamic level in HSE06 moved by 0.05 eV in VASP at the same structures (root mean square), by 0.2 in a cell four times as large, and by 0.2 with 60% more starts, which moved a mean of six sites by 0.1. Most hardly moved, and a few by 1 eV or more. Those starts moved HSE06's vertical levels by 0.4 eV, and formation energies in both HSE06 and r²SCAN by 0.2, apart from two sites in Si₃N₄. Where we compared them, HSE06's gaps of such cells lay from about 1.5 eV under measured ones (SiO₂ and AlN) to about 1 over (Nb₂O₅), so whether a level near an edge is in a real film's gap isn't settled.", "check_against_measurements": "In HSE06, eleven vertical levels in amorphous oxides were 0.9 eV from measured absorption, photoemission and detrapping energies (root mean square), which misses our bar of 0.6, though an absorption also has the attraction that these leave out. The error in a change was 1.2 eV, against 2.1 for predicting none. HSE06's thermodynamic levels in two silicate glasses failed against redox potentials in melts: under 80% of pairs were in order, and changes were worse than predicting none. A melt compensates each charge and these cells don't, and the errors follow the defect's charge, by about 1 eV for each unit.", "definitions": "A level is the Fermi level at which two relaxed charges are equal in energy, whatever barrier lies between them. A vertical level keeps the atoms of its first charge, and has no attraction between electron and hole. Each method's edges are its own highest filled and lowest empty levels of the same cell with nothing added. They can be tail states, and they and the film's own traps can lie on the miscoordinated atoms that a fast quench leaves. U is the level at which a charge gains an electron less that at which it loses one. It is given only at sites where every carrier is on or beside the defect, and the spin on the Tl changes in both steps with no bond between anions made or broken, so its mean needn't be the difference of the mean levels. A carrier counts as spread if under about half of it lies in a sphere of 15 atoms' volume. So small a cell can't hold a shallow, hydrogen-like state. A state with no unpaired electron is spin-restricted. Each method has its own state of each charge, which is the lowest that it found, except that one with a spread carrier has to be 0.7 eV lower to count, and one with a carrier trapped elsewhere 0.5 eV. Charges that weren't tried can be lower, as the film itself can trap further carriers. A bond is any contact within 0.45 Å of the covalent radii's sum that no third atom bridges at over 80°. Formation energies have the Fermi level at the method's own valence edge, and exchange atoms with hcp Tl and hcp Hf. They leave out what the glass itself gained, where undoing the defect shows a gain. If the Tl held all the change, its formal valence would be the charge plus 4. An atom's spin or share is that in its Voronoi cell.", "charges_tried": ["0", "−1", "−2", "−3"], "site": "4 of 6", "place_angstrom": [6.52, 8.17, 0.96], "bonds_of_the_Hf_that_was_there_in_r2scan": "O at 1.98, O at 2.02, O at 2.05, O at 2.07, O at 2.20, O at 2.27, O at 2.80 Å", "the_host_cells_atoms_by_number_of_bonds_in_r2scan": {"Hf": {"5": 1, "6": 12, "7": 23}, "O": {"2": 1, "3": 48, "4": 23}}, "structure_before_relaxing_made_from_the_r2scan_host": {"lattice_angstrom": [[10.731, 0.354, -0.204], [0.352, 11.184, -0.263], [-0.196, -0.263, 11.079]], "positions_angstrom": {"Hf1": [8.15, 4.39, 10.36], "Hf2": [5.05, 9.75, 4.28], "Hf3": [5.68, 4.62, 1.51], "Hf4": [9.13, 2.59, 6.93], "Hf5": [9.93, 0.0, 9.22], "Hf6": [9.82, 0.9, 3.98], "Hf7": [9.76, 9.43, 1.29], "Hf8": [4.0, 7.22, 2.78], "Hf9": [4.37, 0.43, 7.4], "Hf10": [1.1, 4.89, 3.71], "Hf11": [6.21, 9.71, 9.57], "Hf12": [2.88, 9.16, 7.96], "Hf13": [6.88, 1.65, 9.15], "Hf14": [8.8, 4.62, 2.67], "Hf15": [0.75, 5.02, 8.54], "Hf16": [2.84, 2.95, 1.49], "Hf17": [4.22, 3.53, 9.6], "Hf18": [8.93, 1.56, 1.19], "Hf19": [5.09, 0.73, 1.25], "Hf20": [7.72, 10.66, 6.11], "Hf21": [0.79, 6.07, 0.69], "Hf22": [3.02, 6.62, 5.92], "Hf23": [1.5, 8.84, 3.81], "Hf24": [3.48, 6.77, 10.52], "Hf25": [1.32, 0.41, 6.57], "Hf26": [8.81, 7.66, 9.38], "Hf27": [3.44, 3.35, 5.3], "Hf28": [8.58, 8.11, 4.08], "Hf29": [6.67, 1.88, 3.67], "Hf30": [6.2, 4.93, 4.94], "Hf31": [9.03, 5.56, 6.01], "Hf32": [1.25, 0.03, 1.23], "Hf33": [10.7, 8.42, 6.75], "Hf34": [1.67, 1.64, 9.66], "Hf35": [5.88, 6.75, 8.15], "O36": [5.63, 9.95, 0.49], "O37": [5.1, 6.67, 1.01], "O38": [7.47, 6.11, 9.5], "O39": [10.81, 1.42, 2.28], "O40": [2.19, 3.48, 8.79], "O41": [7.95, 0.95, 5.09], "O42": [9.07, 11.05, 2.36], "O43": [10.54, 1.93, 5.62], "O44": [8.76, 2.49, 3.21], "O45": [7.03, 6.04, 6.59], "O46": [2.13, 6.72, 3.82], "O47": [0.91, 9.97, 7.49], "O48": [4.83, 2.74, 2.04], "O49": [7.5, 5.55, 1.09], "O50": [7.88, 6.13, 4.14], "O51": [3.53, 10.28, 5.97], "O52": [2.49, 0.38, 8.3], "O53": [5.38, 7.78, 9.98], "O54": [5.5, 0.1, 5.78], "O55": [1.67, 4.58, 1.75], "O56": [1.22, 2.21, 0.44], "O57": [6.34, -0.13, 8.14], "O58": [2.55, 7.16, 1.2], "O59": [5.06, 2.26, 8.2], "O60": [8.18, 8.28, 2.1], "O61": [4.12, 7.58, 7.42], "O62": [6.98, 1.55, 1.65], "O63": [10.22, 4.3, 7.11], "O64": [2.44, 3.2, 3.6], "O65": [2.91, 1.73, 6.24], "O66": [9.73, 9.28, 8.5], "O67": [1.78, 5.71, 10.11], "O68": [10.23, 11.03, 0.0], "O69": [3.05, 0.75, 1.72], "O70": [9.72, 6.76, 7.74], "O71": [7.91, 3.78, 5.74], "O72": [10.1, 5.19, 10.02], "O73": [3.5, 1.85, 10.62], "O74": [8.49, 0.78, 7.7], "O75": [9.36, 9.54, 5.64], "O76": [4.84, 5.41, 3.28], "O77": [4.58, 10.01, 8.48], "O78": [1.73, 8.3, 5.84], "O79": [1.09, 10.66, 4.57], "O80": [3.34, 9.27, 3.18], "O81": [6.86, 3.97, 3.11], "O82": [3.91, 4.5, 0.41], "O83": [5.89, 0.49, 10.49], "O84": [5.64, 8.46, 2.71], "O85": [1.08, 9.51, 1.84], "O86": [5.39, 2.95, 4.89], "O87": [10.1, 4.61, 4.29], "O88": [6.19, 3.38, 10.49], "O89": [7.15, 8.39, 8.21], "O90": [10.33, 7.99, -0.09], "O91": [2.65, 8.36, 9.71], "O92": [4.42, 7.64, 4.81], "O93": [6.98, 9.12, 4.89], "O94": [10.78, 1.75, 8.21], "O95": [1.06, -0.29, 10.27], "O96": [4.49, 5.06, 6.08], "O97": [8.91, 12.51, 9.95], "O98": [8.02, 9.16, -0.31], "O99": [4.52, 5.47, 9.13], "O100": [-0.42, 8.39, 3.39], "O101": [1.52, 6.6, 7.56], "O102": [5.43, 0.21, 3.24], "O103": [2.0, 4.79, 5.6], "O104": [8.94, 3.34, 11.97], "O105": [10.29, 6.02, 2.15], "O106": [8.04, 3.32, 8.59], "O107": [10.03, 7.14, 5.25], "Tl108": [6.52, 8.17, 0.96]}}, "gap_in_hse06_ev": 5.55, "gap_in_r2scan_ev": 4.42, "levels": [{"charges": "0/−1", "above_valence_edge_in_hse06_ev": 0.92, "below_conduction_edge_in_hse06_ev": 4.63, "above_valence_edge_in_r2scan_ev": 0.3, "notes_on_hse06": ["Here the spin changes on the atoms beside the Tl, and hardly on the Tl itself."]}, {"charges": "−1/−2", "above_valence_edge_in_hse06_ev": 4.03, "below_conduction_edge_in_hse06_ev": 1.52, "above_valence_edge_in_r2scan_ev": 3.25}, {"charges": "−2/−3", "above_valence_edge_in_hse06_ev": 2.93, "below_conduction_edge_in_hse06_ev": 2.62, "above_valence_edge_in_r2scan_ev": 1.97}, {"charges": "−1/−3", "above_valence_edge_in_hse06_ev": 3.48, "below_conduction_edge_in_hse06_ev": 2.07, "above_valence_edge_in_r2scan_ev": 2.61}], "vertical_levels": [{"from_charge": "0", "to_charge": "−1", "above_valence_edge_in_hse06_ev": 2.49, "below_conduction_edge_in_hse06_ev": 3.06}, {"from_charge": "−1", "to_charge": "−2", "above_valence_edge_in_hse06_ev": 5.38, "below_conduction_edge_in_hse06_ev": 0.17}, {"from_charge": "−2", "to_charge": "−1", "above_valence_edge_in_hse06_ev": 2.64, "below_conduction_edge_in_hse06_ev": 2.91}, {"from_charge": "−2", "to_charge": "−3", "above_valence_edge_in_hse06_ev": 4.71, "below_conduction_edge_in_hse06_ev": 0.84}, {"from_charge": "−3", "to_charge": "−2", "above_valence_edge_in_hse06_ev": 0.97, "below_conduction_edge_in_hse06_ev": 4.58}], "u_by_charge_in_hse06_ev": {"−2": -1.1}, "states_in_hse06": [{"charge": "0", "unpaired_electrons": 1, "carriers": "on or beside the defect", "lowest_of_the_charges_tried_at_fermi_levels": "below 0.92 eV", "formation_energy_in_r2scan_ev": 10.85, "bonds_of_the_added_Tl": "O at 2.07, O at 2.13, O at 2.30, O at 2.30, O at 2.31, O at 2.32 Å", "atoms_with_most_spin": [{"atom": "O84", "spin": 0.68, "from_the_added_atom_angstrom": 2.3, "bonds": "Hf at 2.10, Hf at 2.13, Tl at 2.30 Å"}, {"atom": "O80", "spin": 0.25, "from_the_added_atom_angstrom": 4.1, "bonds": "Hf at 2.04, Hf at 2.12, Hf at 2.19 Å"}], "other_minima": [{"uncorrected_energy_over_this_in_hse06_ev": -0.15, "unpaired_electrons": 1, "carriers": "some trapped elsewhere in the film"}], "unpaired_electrons_tried_in_either_method": [1], "starts": {"HSE06": 5, "r²SCAN": 9}, "largest_force_ev_per_angstrom": 0.031, "relaxed_positions_of_atoms_that_moved_over_0.15_angstrom": {"Hf2": [5.14, 10.03, 4.28], "Hf8": [3.95, 7.04, 2.79], "Hf30": [5.95, 5.14, 4.87], "O51": [3.73, 10.24, 5.91], "O54": [5.61, 0.32, 5.8], "O60": [8.18, 8.41, 2.2], "O76": [4.61, 5.16, 3.11], "O80": [3.47, 9.1, 3.36], "O84": [5.46, 8.54, 2.82], "O92": [4.68, 6.93, 4.78], "O96": [4.38, 4.86, 6.23], "O98": [8.12, 9.31, -0.34], "Tl108": [6.62, 8.05, 0.89]}}, {"charge": "−1", "unpaired_electrons": 0, "lowest_of_the_charges_tried_at_fermi_levels": "above 0.92 eV and below 3.48 eV", "formation_energy_in_r2scan_ev": 11.14, "correction_included_in_hse06_ev": 0.18, "bonds_of_the_added_Tl": "O at 2.08, O at 2.15, O at 2.16, O at 2.28, O at 2.32, O at 2.37 Å", "unpaired_electrons_tried_in_either_method": [0], "starts": {"HSE06": 3, "r²SCAN": 12}, "largest_force_ev_per_angstrom": 0.021, "relaxed_positions_of_atoms_that_moved_over_0.15_angstrom": {"Hf2": [5.15, 9.94, 4.13], "Hf30": [5.93, 5.17, 4.85], "O36": [5.46, 10.05, 0.4], "O76": [4.63, 5.22, 3.12], "O80": [3.39, 9.13, 3.42], "O84": [5.62, 8.42, 2.86], "O92": [4.66, 6.95, 4.81], "O96": [4.38, 4.87, 6.22], "O98": [8.1, 9.32, -0.35]}}, {"charge": "−2", "unpaired_electrons": 1, "carriers": "on or beside the defect", "formation_energy_in_r2scan_ev": 14.4, "correction_included_in_hse06_ev": 0.47, "bonds_of_the_added_Tl": "O at 2.16, O at 2.24, O at 2.26, O at 2.52, O at 2.54 Å", "atoms_with_most_spin": [{"atom": "Tl108", "spin": 0.41}, {"atom": "O98", "spin": 0.13, "from_the_added_atom_angstrom": 2.6, "bonds": "Hf at 2.05, Hf at 2.12, Hf at 2.55 Å"}], "other_minima": [{"uncorrected_energy_over_this_in_hse06_ev": 0.05, "unpaired_electrons": 1}], "unpaired_electrons_tried_in_either_method": [1], "starts": {"HSE06": 3, "r²SCAN": 19}, "largest_force_ev_per_angstrom": 0.042, "relaxed_positions_of_atoms_that_moved_over_0.15_angstrom": {"Hf2": [5.35, 9.85, 3.88], "Hf7": [9.9, 9.5, 1.35], "Hf12": [2.91, 9.02, 7.86], "Hf19": [5.07, 0.81, 1.08], "Hf22": [3.02, 6.46, 5.89], "Hf26": [8.71, 7.77, 9.41], "Hf29": [6.68, 2.01, 3.59], "Hf30": [5.96, 5.17, 4.84], "O36": [5.39, 10.08, 0.37], "O37": [5.0, 6.52, 0.97], "O51": [3.32, 10.31, 6.16], "O52": [2.55, 0.71, 8.31], "O53": [5.2, 7.78, 9.81], "O60": [8.34, 8.54, 2.21], "O65": [2.93, 1.65, 6.09], "O68": [10.37, 11.08, 0.05], "O76": [4.61, 5.17, 3.12], "O80": [3.51, 9.11, 3.47], "O84": [5.7, 8.28, 2.71], "O85": [1.23, 9.63, 1.97], "O92": [4.72, 6.93, 4.78], "O96": [4.41, 4.86, 6.21], "O98": [8.17, 9.57, -0.52], "O100": [-0.25, 8.33, 3.42], "O102": [5.54, 0.26, 3.1], "Tl108": [6.83, 7.84, 0.82]}}, {"charge": "−3", "unpaired_electrons": 0, "carriers": "on or beside the defect", "lowest_of_the_charges_tried_at_fermi_levels": "above 3.48 eV", "formation_energy_in_r2scan_ev": 16.37, "correction_included_in_hse06_ev": 0.92, "bonds_of_the_added_Tl": "O at 2.19, O at 2.40, Hf at 3.10, Hf at 3.31 Å", "other_minima": [{"uncorrected_energy_over_this_in_hse06_ev": 0.37, "unpaired_electrons": 0}], "unpaired_electrons_tried_in_either_method": [0, 2], "starts": {"HSE06": 2, "r²SCAN": 42}, "largest_force_ev_per_angstrom": 0.018, "relaxed_positions_of_atoms_that_moved_over_0.15_angstrom": {"Hf6": [9.82, 0.68, 4.0], "Hf7": [9.77, 9.45, 1.03], "Hf11": [6.12, 9.67, 9.73], "Hf14": [8.81, 4.46, 2.66], "Hf23": [1.23, 8.8, 3.78], "Hf25": [1.48, 0.3, 6.35], "Hf26": [8.72, 7.75, 9.25], "Hf28": [8.76, 8.23, 4.22], "O36": [5.45, 10.05, 0.44], "O42": [9.03, 10.91, 2.23], "O43": [10.51, 1.72, 5.67], "O49": [7.54, 5.34, 1.11], "O52": [2.46, 0.52, 8.21], "O55": [1.8, 4.67, 1.77], "O60": [10.11, 8.31, 2.7], "O66": [9.97, 9.23, 8.56], "O68": [10.36, 11.08, -0.06], "O72": [10.19, 5.03, 10.02], "O75": [8.75, 8.85, 6.25], "O79": [1.42, 10.85, 4.24], "O80": [3.15, 9.18, 3.32], "O84": [5.42, 8.58, 2.69], "O90": [10.19, 7.83, -0.17], "O93": [7.06, 9.31, 4.53], "O94": [10.63, 1.89, 8.43], "O98": [8.21, 9.51, -0.54], "O100": [-0.58, 9.54, 4.78], "O105": [10.3, 5.75, 2.04], "O107": [10.23, 7.11, 5.18], "Tl108": [7.07, 7.96, 1.39]}}]}